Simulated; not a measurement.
{"formula": "BaYCuTeS2", "space_group": "Cmcm", "property": "orbital make-up of the electronic states", "method": {"name": "r²SCAN+rVV10, with Löwdin's projections of the states", "program": "our DFT code", "known_error": "In our tests on 61 crystals, our DFT code and VASP agreed within 0.05 eV on a centre and 1 point on a share nine times in ten, but another choice of orbitals often changes a share by 10 to 60% of itself, and typically moves a centre by 0.1 eV, or by 0.3 for an early metal's d and 0.7 for a metal's p."}, "notes": ["Our DFT code projects the states on free atoms' orbitals, made orthogonal by Löwdin's method, and our own script averages over energy, so counts and shares are approximate.", "A shell's centre is the mean energy of the middle 80% of its filled states, over all its element's atoms, and its marks are the means around their 10% and 90% points. Its count includes its share of the bonds, so a formally empty shell has one too.", "Energies are from the valence-band top, and states are counted down to −12 eV, or −17 for Ba 5p, Y 4d, Te 5s, Te 5p and S 3p. A shell may have gaps between its marks, so its centre is a mean and needn't be a level. Weight in a distant band can pull a mark far out, and the centre too.", "The shares of the highest filled and the lowest empty state are means over any states that are degenerate with them. Those within 0.3 eV can differ, since a flatter band nearby can outweigh that state.", "The rest of the states lies in shells that aren't named, such as most elements' outer s, or in no orbital, as between the atoms. Most metals' empty p shells aren't projected on, so their neighbours' counts and shares take in part of that weight.", "The empty d shell of Ba is projected on for the shares, and not for the counts.", "The d shells of Ba and Y are wide enough to take in part of the neighbours' states, so their weight in the filled states can be too high.", "These states are calculated without spin–orbit coupling, which would split Ba 5p and Te 5p.", "The remaining notes are on the crystal's structure and ground state.", "r²SCAN+rVV10 puts Cu's and Ag's filled d levels too high, so such a compound's gap is typically 0.6 to 1.1 eV too narrow, and can close."], "values": {"filled_shells": {"Ba 5p": {"electrons_per_atom": 6.0, "centre_eV": -13.51, "lower_mark_eV": -14.1, "upper_mark_eV": -12.4}, "Y 4d": {"electrons_per_atom": 1.9, "centre_eV": null, "lower_mark_eV": null, "upper_mark_eV": -1.3}, "Cu 3d": {"electrons_per_atom": 9.8, "centre_eV": -2.29, "lower_mark_eV": -3.6, "upper_mark_eV": -1.0}, "Te 5s": {"electrons_per_atom": 1.7, "centre_eV": -11.17, "lower_mark_eV": -11.8, "upper_mark_eV": -9.4}, "Te 5p": {"electrons_per_atom": 4.9, "centre_eV": -2.75, "lower_mark_eV": -4.5, "upper_mark_eV": -0.8}, "S 3p": {"electrons_per_atom": 5.0, "centre_eV": -3.19, "lower_mark_eV": -4.5, "upper_mark_eV": -1.4}}, "shares_within_0.3_eV_of_the_valence_band_top_percent": {"Te 5p": 52, "Cu 3d": 28, "S 3p": 12, "Ba 5d": 4, "Y 4d": 2, "the rest": 3}, "shares_within_0.3_eV_of_the_conduction_band_bottom_percent": {"Y 4d": 47, "Ba 5d": 40, "Cu 3d": 3, "S 3p": 3, "Te 5p": 1, "the rest": 6}, "shares_of_the_highest_filled_state_percent": {"Te 5p": 55, "Cu 3d": 23, "S 3p": 16, "Ba 5d": 4, "the rest": 2}, "shares_of_the_lowest_empty_state_percent": {"Y 4d": 45, "Ba 5d": 41, "Cu 3d": 5, "S 3p": 1, "Te 5p": 1, "the rest": 6}}, "structure": {"cell": {"a": 4.093, "b": 14.381, "c": 10.97}, "sites": [["Ba", "4c", 0, 0.2197, 0.25], ["Y", "4a", 0, 0, 0], ["Cu", "4c", 0, 0.5239, 0.25], ["Te", "4c", 0, 0.9099, 0.25], ["S", "8f", 0, 0.3838, 0.5758]], "relaxed_in": "r²SCAN+rVV10", "starting_structure": "a calculated one from the Open Quantum Materials Database"}, "ground_state": {"method": "r²SCAN+rVV10", "program": "our DFT code", "energy_above_hull_meV_per_atom": 66, "magnetic_order": "none"}, "notes_on_the_results": {"notes": ["Part of Y 4d lies far down, among the s bands, which pull its lower mark down to −11.5 eV, and can pull its centre too, which comes out at −3.88 eV, so neither is given as a value.", "The highest energy at which Ba 5p holds most of the states is −13.23 eV, and the next band begins 0.15 eV above that."]}, "run_times": {"this_property": ["Our DFT code, r²SCAN+rVV10 single point with density of states, 2 runs (12 atoms, 192 k-points, 980-point k-mesh for the density of states): 33 to 40 s each on 16 vCPUs (AMD EPYC).", "Of these, the runs added for the analysis of the shells (methods run: r²SCAN+rVV10) used 8.8 vCPU-minutes.", "Of these, the runs added for the analysis of the band edges (methods run: r²SCAN+rVV10) used 11 vCPU-minutes.", "A calculation may also rest on runs that weren't added for it."]}}